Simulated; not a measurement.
{"material": "amorphous SiO₂/largely crystalline HfO₂ with an oxide layer of 50% La and 50% Zr, at 3.6×10¹⁴ cations/cm²", "family": "thinner and thicker dipole layers between amorphous silica and largely crystalline hafnia", "design": {"dopant": "La", "codopant": "Zr", "share": 50, "cations": 4}, "added_cations_1e14_per_cm2": {"La": 1.81, "Zr": 1.81}, "method": "Learned potentials made this structure. NEP89 quenched the two films, and PET-MAD relaxed them, and then, with every mass set to 25 u, melted the middle of the stack at 5000 K, held it at 3200 K for 4.5 ps, cooled it to 1400 K in 9 ps and then to 100 K, and relaxed it. r²SCAN at 500 eV (PAW, Γ point, dipole correction) then relaxed it for up to 12 steps, towards 0.12 eV/Å. Atoms tagged 0 stayed where the potentials put them, and those tagged 2 moved as one body. The undoped stacks' and crystalline oxides' values were calculated beforehand in the DFT code, with the same PAW files. A threshold shift is the vacuum step of a blank, which is the same stack with a layer of HfO₂, less this stack's. The blank's layer has as many cations as this one. What HSE06 adds to the blank is taken from a blank with eight. No cell was tested for whether bonds still join the silica to the hafnia.", "check_against_measurements": "At this dose the method failed its check. With La, Al and Y, mean shifts from the blank were 0.165 V off, where predicting no shift gives 0.166, though the three came out in the measured order. From the stack with no layer, which wasn't the check's zero, they were 0.05 V off. The measured values were interpolated or scaled from other doses, and the other elements and quantities are unchecked at this one. Measured with La alone, in other stacks: −55 mV for each 10¹⁴/cm² (Suarez-Segovia et al., IEEE Electron Device Letters), and −0.35 V from a cap of unknown dose (Sato et al., VLSI Symposium 2008). No measured shift was compared for Zr.", "limits": "There is no silicon channel, gate metal or fixed charge, and the layer was put at the interface by hand. The potentials have no explicit long-range electrostatics. PET-MAD's energies favour large dipoles more than r²SCAN's do, so it probably exaggerates differences between layers. The slab's free faces can set its gap. The melt's height is fixed by an assumed volume for each oxide, which the added thickness mostly repeats.", "note": "This is one small glass. Its step scatters from glass to glass by 0.6 to 1.2 V, depending on the layer, so only the mean of many is a prediction. A state's shares are as the DFT code divides it among the atoms, and another division would give other shares.", "zero_of_the_shifts": "The blank only adds HfO₂ to HfO₂, which should shift nothing, yet its vacuum step lies 0.21 ± 0.05 V from that of the stack with no layer, for an unknown cause. So the zero of these shifts is unsure by about that much, and those from the blank were mostly more negative than the measured ones.", "threshold_shift_of_all_cells_V": {"mean": -0.257, "standard_error": 0.071, "cells": 127, "mean_from_the_stack_with_no_layer": -0.046}, "r2SCAN": {"vacuum_step_hafnia_less_silica_eV": -1.266, "slab_gap_eV": 4.208, "highest_filled_state_shares": {"O": 0.95, "Si": 0.0, "Hf": 0.05, "La": 0.0, "Zr": 0.0}, "lowest_empty_state_shares": {"O": 0.42, "Si": 0.01, "Hf": 0.57, "La": 0.01, "Zr": 0.0}, "threshold_shift_V": 0.206, "largest_force_left_eV_per_angstrom": 0.108, "dopants": {"La": {"effective_coordination_number": 4.38, "oxygen_bond_angstrom": 2.379, "share_of_its_oxygens_on_Si": 0.42, "share_of_its_oxygens_on_Hf": 0.75}, "Zr": {"effective_coordination_number": 4.97, "oxygen_bond_angstrom": 2.058, "share_of_its_oxygens_on_Si": 0.6, "share_of_its_oxygens_on_Hf": 0.5}}, "Si_O_Si_bridges": 43, "oxygens_on_one_Si": 10, "O_O_bonds": 0}, "structure_from_the_learned_potentials": {"cell_angstrom": [10.5, 10.5, 28.0], "elements": "O O Si O O O O Si Si O O Si O O O Si O O Si Si Si O O Si O O O Si O O Si Si O O O O O Si Si O O O Si Si O O Si O O Si O O O O O O O O O Si O Si Si O O O O Si Si O O Si Hf O O O Hf Hf O O O Hf O Hf O Hf Hf O O Hf Hf O O O O Hf O O O O Hf Hf O Hf Hf O O O O O O O O O Hf Hf Hf Hf O O O O O Hf O O Hf O O O O Hf O O O Hf Hf O O O Hf O O O O O La O Zr O O La Zr O O", "tags": "10001011101011000110110111110011001110110101000100010101111001010000100011221212111121222222212221121212211211221112122212211111111212221122122111111111111", "positions_angstrom": [[6.123, 3.998, 11.6], [0.514, 7.755, 8.035], [7.578, 5.099, 6.073], [5.448, 2.96, 7.427], [8.537, 8.711, 15.74], [6.96, 9.418, 5.856], [7.256, 5.902, 15.543], [6.188, 2.339, 11.5], [2.581, 0.584, 9.42], [1.35, 4.02, 5.489], [9.164, 9.514, 13.064], [0.034, 3.964, 6.473], [1.265, 1.505, 9.61], [2.19, 9.884, 13.19], [3.249, 5.728, 5.719], [6.077, 6.374, 8.327], [7.47, 6.648, 5.499], [9.987, 6.079, 9.902], [0.552, 2.175, 10.933], [3.808, 7.034, 6.483], [5.145, 4.936, 10.681], [7.158, 1.827, 10.269], [5.039, 7.69, 5.654], [6.302, 1.178, 14.246], [1.735, 2.386, 12.008], [9.925, 1.19, 11.594], [4.736, 1.688, 11.632], [2.421, 6.27, 10.984], [6.71, 7.757, 7.76], [0.316, 5.029, 7.665], [7.876, 0.627, 9.371], [9.535, 10.108, 11.589], [4.504, 6.445, 7.857], [2.979, 3.756, 7.56], [4.736, 0.698, 14.292], [2.858, 10.459, 10.926], [6.921, 1.994, 12.948], [4.164, 3.02, 8.384], [10.249, 5.084, 11.2], [5.164, 6.126, 14.015], [4.05, 3.232, 5.236], [2.045, 6.148, 9.397], [5.555, 2.891, 5.821], [6.318, 7.01, 14.705], [9.461, 0.794, 8.667], [3.743, 1.508, 8.793], [9.966, 0.881, 7.138], [8.289, 9.99, 10.506], [0.534, 10.145, 6.825], [2.902, 4.169, 5.969], [2.411, 9.718, 8.564], [6.035, 6.062, 9.912], [6.595, 4.036, 5.309], [3.86, 5.618, 11.391], [0.008, 2.388, 6.861], [7.143, 10.356, 14.411], [7.278, 7.775, 13.622], [2.539, 7.827, 11.422], [0.406, 9.314, 11.175], [0.559, 6.25, 8.676], [9.084, 4.483, 5.907], [8.093, 9.065, 14.218], [1.488, 8.949, 7.479], [4.514, 3.861, 9.674], [8.576, 0.774, 6.327], [6.12, 1.372, 5.646], [6.996, 5.216, 7.608], [7.029, 0.372, 6.582], [1.947, 9.283, 11.719], [2.605, 8.134, 6.593], [6.599, 0.377, 8.206], [6.583, 7.89, 6.136], [0.561, 2.267, 16.085], [5.804, 8.132, 15.737], [6.536, 5.573, 22.756], [1.617, 0.325, 20.95], [4.012, 3.727, 18.478], [2.728, 9.072, 21.232], [8.154, 3.767, 17.04], [9.394, 3.823, 20.751], [6.015, 3.765, 18.55], [1.571, 5.731, 17.166], [5.224, 9.446, 18.171], [9.654, 3.924, 18.568], [4.094, 2.075, 22.72], [3.724, 1.761, 15.806], [0.142, 0.322, 22.337], [4.147, 0.326, 20.756], [9.342, 2.075, 22.711], [2.731, 2.075, 21.24], [7.978, 5.572, 21.228], [9.341, 5.578, 22.707], [6.537, 9.068, 22.756], [2.986, 2.111, 19.19], [1.285, 2.073, 22.764], [5.392, 0.319, 22.341], [4.144, 3.822, 20.756], [0.269, 4.182, 16.852], [8.206, 2.113, 19.129], [6.863, 3.82, 20.949], [4.125, 7.547, 18.535], [5.391, 7.32, 22.334], [2.824, 0.242, 16.895], [5.392, 3.821, 22.342], [7.98, 2.072, 21.233], [8.276, 5.666, 18.918], [3.145, 5.548, 18.908], [1.614, 3.823, 20.95], [6.088, 7.08, 18.141], [2.908, 9.05, 19.198], [9.392, 7.322, 20.745], [6.864, 0.321, 20.946], [0.371, 5.6, 18.972], [2.116, 5.638, 15.218], [6.94, 2.187, 17.508], [0.139, 3.823, 22.339], [6.946, 8.895, 17.23], [2.728, 5.574, 21.234], [1.284, 5.575, 22.758], [9.396, 0.326, 20.749], [8.2, 8.763, 18.9], [4.142, 7.32, 20.75], [6.537, 2.069, 22.76], [3.781, 0.286, 18.638], [0.1, 2.112, 18.303], [2.836, 3.366, 16.754], [9.538, 0.364, 18.427], [4.825, 4.972, 16.736], [3.879, 3.093, 14.136], [0.123, 7.079, 16.869], [0.215, 9.189, 18.492], [0.139, 7.322, 22.331], [7.68, 0.321, 17.386], [1.611, 7.323, 20.939], [4.094, 9.071, 22.706], [7.978, 9.072, 21.226], [6.773, 5.338, 17.456], [1.988, 1.495, 14.819], [6.862, 7.322, 20.939], [1.286, 9.07, 22.756], [9.805, 7.381, 18.703], [9.343, 9.073, 22.701], [4.092, 5.575, 22.711], [9.756, 2.672, 14.751], [10.391, 3.582, 10.539], [1.226, 5.54, 11.792], [8.228, 4.026, 14.104], [6.488, 2.261, 15.448], [3.86, 4.91, 14.941], [4.931, 1.707, 17.562], [2.823, 7.453, 17.086], [1.184, 9.12, 16.167], [3.117, 1.314, 12.857], [10.315, 0.42, 16.512], [9.171, 5.064, 12.361]]}, "structure_after_r2SCAN": {"cell_angstrom": [10.5, 10.5, 28.0], "elements": "O O Si O O O O Si Si O O Si O O O Si O O Si Si Si O O Si O O O Si O O Si Si O O O O O Si Si O O O Si Si O O Si O O Si O O O O O O O O O Si O Si Si O O O O Si Si O O Si Hf O O O Hf Hf O O O Hf O Hf O Hf Hf O O Hf Hf O O O O Hf O O O O Hf Hf O Hf Hf O O O O O O O O O Hf Hf Hf Hf O O O O O Hf O O Hf O O O O Hf O O O Hf Hf O O O Hf O O O O O La O Zr O O La Zr O O", "tags": "10001011101011000110110111110011001110110101000100010101111001010000100011221212111121222222212221121212211211221112122212211111111212221122122111111111111", "positions_angstrom": [[6.174, 4.029, 11.545], [0.514, 7.755, 8.035], [7.578, 5.099, 6.073], [5.448, 2.96, 7.427], [8.814, 8.771, 15.629], [6.96, 9.418, 5.856], [7.512, 6.005, 15.32], [6.305, 2.39, 11.402], [2.594, 0.582, 9.403], [1.35, 4.02, 5.489], [9.444, 9.631, 13.024], [0.034, 3.964, 6.473], [1.283, 1.51, 9.545], [2.238, 9.88, 13.167], [3.249, 5.728, 5.719], [6.077, 6.374, 8.327], [7.47, 6.648, 5.499], [9.982, 6.119, 9.885], [0.665, 2.243, 10.877], [3.808, 7.034, 6.483], [5.158, 4.952, 10.668], [7.261, 1.935, 10.151], [5.039, 7.69, 5.654], [6.512, 1.203, 14.087], [1.907, 2.44, 11.882], [10.04, 1.273, 11.545], [4.884, 1.678, 11.504], [2.442, 6.289, 10.972], [6.71, 7.757, 7.76], [0.316, 5.029, 7.665], [7.9, 0.648, 9.35], [9.658, 10.196, 11.516], [4.504, 6.445, 7.857], [2.979, 3.756, 7.56], [4.956, 0.717, 14.111], [2.926, 10.476, 10.904], [7.115, 1.998, 12.788], [4.164, 3.02, 8.384], [10.284, 5.129, 11.165], [5.427, 6.264, 13.768], [4.05, 3.232, 5.236], [2.05, 6.143, 9.391], [5.555, 2.891, 5.821], [6.578, 7.119, 14.495], [9.461, 0.794, 8.667], [3.743, 1.508, 8.793], [9.966, 0.881, 7.138], [8.33, 10.066, 10.539], [0.534, 10.145, 6.825], [2.902, 4.169, 5.969], [2.411, 9.718, 8.564], [6.031, 6.096, 9.912], [6.595, 4.036, 5.309], [3.865, 5.604, 11.401], [0.008, 2.388, 6.861], [7.4, 10.431, 14.358], [7.555, 7.901, 13.446], [2.605, 7.848, 11.387], [0.502, 9.383, 11.046], [0.559, 6.25, 8.676], [9.084, 4.483, 5.907], [8.356, 9.146, 14.124], [1.488, 8.949, 7.479], [4.514, 3.89, 9.654], [8.576, 0.774, 6.327], [6.12, 1.372, 5.646], [6.996, 5.216, 7.608], [7.029, 0.372, 6.582], [2.006, 9.3, 11.682], [2.605, 8.134, 6.593], [6.599, 0.377, 8.206], [6.583, 7.89, 6.136], [0.91, 2.384, 15.919], [6.069, 8.222, 15.55], [6.869, 5.719, 22.519], [1.95, 0.471, 20.713], [4.307, 3.866, 18.26], [3.061, 9.218, 20.995], [8.411, 3.877, 16.783], [9.726, 3.969, 20.514], [6.306, 3.927, 18.347], [1.864, 5.878, 16.916], [5.492, 9.591, 17.93], [9.953, 4.076, 18.327], [4.426, 2.221, 22.483], [4.078, 1.908, 15.62], [0.474, 0.468, 22.1], [4.48, 0.472, 20.519], [9.675, 2.22, 22.474], [3.064, 2.221, 21.004], [8.311, 5.718, 20.991], [9.674, 5.724, 22.47], [6.87, 9.214, 22.52], [3.265, 2.26, 18.958], [1.618, 2.219, 22.527], [5.725, 0.465, 22.104], [4.477, 3.968, 20.52], [0.551, 4.325, 16.621], [8.513, 2.272, 18.903], [7.196, 3.966, 20.712], [4.413, 7.692, 18.289], [5.724, 7.466, 22.097], [3.126, 0.388, 16.666], [5.724, 3.967, 22.105], [8.312, 2.218, 20.997], [8.588, 5.788, 18.664], [3.451, 5.698, 18.666], [1.947, 3.969, 20.714], [6.381, 7.206, 17.94], [3.2, 9.176, 18.96], [9.724, 7.468, 20.508], [7.197, 0.467, 20.71], [0.683, 5.758, 18.723], [2.399, 5.74, 14.966], [7.221, 2.313, 17.332], [0.472, 3.969, 22.103], [7.219, 9.029, 17.046], [3.061, 5.72, 20.997], [1.616, 5.721, 22.521], [9.728, 0.472, 20.512], [8.51, 8.919, 18.685], [4.475, 7.466, 20.513], [6.869, 2.215, 22.523], [4.044, 0.42, 18.422], [0.387, 2.246, 18.07], [3.116, 3.484, 16.526], [9.85, 0.47, 18.185], [5.117, 5.064, 16.476], [4.18, 3.177, 13.921], [0.457, 7.247, 16.614], [0.528, 9.326, 18.311], [0.472, 7.468, 22.095], [7.974, 0.458, 17.182], [1.943, 7.469, 20.703], [4.427, 9.216, 22.47], [8.311, 9.217, 20.989], [7.052, 5.472, 17.239], [2.314, 1.599, 14.633], [7.195, 7.468, 20.702], [1.618, 9.215, 22.52], [10.13, 7.544, 18.459], [9.676, 9.219, 22.465], [4.425, 5.721, 22.475], [10.099, 2.726, 14.587], [10.497, 3.646, 10.491], [1.23, 5.612, 11.794], [8.452, 4.013, 14.069], [6.648, 2.312, 15.278], [4.138, 5.017, 14.672], [5.218, 1.851, 17.404], [3.139, 7.587, 16.816], [1.532, 9.259, 15.808], [3.277, 1.344, 12.738], [10.655, 0.518, 16.298], [9.178, 5.102, 12.288]]}, "run_times": ["melt and quench of 2 cells with the learned potential PET-MAD, 64 runs (155 atoms): 3,767 to 5,596 s each on 4 vCPUs (AMD EPYC, Intel Xeon).", "r²SCAN relaxation, 128 runs (155 atoms): 109 to 782 s each on 16 vCPUs (AMD EPYC, Intel Xeon).", "HSE06 single point, 3 runs (155 atoms): 532 to 714 s each on 16 vCPUs (AMD EPYC, Intel Xeon)."]}